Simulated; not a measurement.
{"formula": "LiDyO2", "space_group": "Pnma", "property": "Seebeck coefficient against doping and temperature", "of": {"carriers": "electrons"}, "method": {"name": "Boltzmann equation at a constant relaxation time, on r²SCAN's bands with spin–orbit coupling", "program": "VASP 6.6.1 and BoltzTraP2 26.3.1", "known_error": "In our only tests with gaps over 1 eV in r²SCAN, on three oxides and TiCoSb, whose gaps reach 2.2 eV, it fell short of all 14 measured coefficients, typically by a third."}, "notes": ["The bands are VASP's, with its own PAW files, since our DFT code can't give spin–orbit coupling with the PAW files that we made to hold 4f in the core. So their gap without the coupling can differ from the ground state's.", "BoltzTraP2 interpolated the bands from 141 k-points that symmetry leaves distinct, and misses further points near the edges by about 1 meV.", "Each mass is that of one parabolic band with as many electrons and the same conductivity or Seebeck coefficient.", "The values without an axis are for grains of all orientations side by side.", "While one sign of carrier conducts, the coefficient depends on how the relaxation time changes with energy, and not on its length. The second set of values has scattering in proportion to the density of states, which in doped crystals missed measurements by more, nearly always falling short, and sometimes had the wrong sign.", "Doping only moves the Fermi level in the static crystal's bands, which is crude at 10²¹ per cm³. Phonon drag and polarons are left out, and whether the crystal can be so doped or so heated isn't calculated.", "The remaining notes are on the crystal's structure and ground state.", "Dy is calculated as trivalent, with its 4f electrons held in the core, so their moment and levels are left out. Its PAW file is pslibrary's, regenerated with an added f projector that was set by agreement with VASP.", "The gap in r²SCAN is usually too narrow, but the 4f levels that are left out, above all Pr's and Tb's, can really lie inside a wide gap, and make the real one narrower still."], "caution": "Some of these results are doubtful; see the notes after them.", "structure": {"cell": {"a": 11.147, "b": 3.366, "c": 5.266}, "sites": [["Li", "4c", 0.0665, 0.25, 0.0962], ["Dy", "4c", 0.3597, 0.25, 0.0457], ["O", "4c", 0.0266, 0.25, 0.7421], ["O", "4c", 0.2049, 0.25, 0.3056]], "relaxed_in": "r²SCAN", "starting_structure": "a calculated one from the Materials Project"}, "values": {"net_doping_per_cm3": [1e+18, 1e+19, 1e+20, 1e+21], "seebeck_coefficient_microvolt_per_K": {"300 K": [-544, -349, -176, -56], "600 K": [-656, -458, -266, -106], "900 K": [-716, -518, -323, -148]}, "seebeck_coefficient_with_scattering_by_density_of_states_microvolt_per_K": {"300 K": [-456, -262, -99, -37], "600 K": [-575, -378, -194, -70], "900 K": [-644, -446, -255, -97]}, "seebeck_coefficient_by_axis_microvolt_per_K": {"a": {"300 K": [-484, -288, -105, -118], "600 K": [-624, -428, -251, -170], "900 K": [-748, -551, -363, -214]}, "b": {"300 K": [-551, -356, -183, -54], "600 K": [-659, -461, -268, -100], "900 K": [-712, -514, -318, -137]}, "c": {"300 K": [-551, -356, -178, -53], "600 K": [-656, -458, -265, -107], "900 K": [-718, -520, -324, -152]}}, "conductivity_over_relaxation_time_1e18_per_ohm_m_s": {"300 K": [0.028, 0.28, 2.6, 21], "600 K": [0.024, 0.24, 2.3, 20], "900 K": [0.022, 0.22, 2.2, 20]}, "conductivity_over_relaxation_time_by_axis_1e18_per_ohm_m_s": {"a": {"300 K": [0.0085, 0.082, 0.59, 2.9], "600 K": [0.0047, 0.046, 0.41, 3.7], "900 K": [0.0043, 0.043, 0.42, 4.5]}, "b": {"300 K": [0.051, 0.51, 5.0, 42], "600 K": [0.047, 0.47, 4.6, 40], "900 K": [0.042, 0.42, 4.2, 38]}, "c": {"300 K": [0.023, 0.23, 2.3, 17], "600 K": [0.021, 0.21, 2.0, 17], "900 K": [0.019, 0.19, 1.9, 17]}}, "fermi_level_above_the_conduction_band_bottom_eV": {"300 K": [-0.09, -0.03, 0.04, 0.19], "600 K": [-0.25, -0.13, -0.01, 0.18], "900 K": [-0.44, -0.26, -0.08, 0.16]}, "conductivity_mass_in_electron_masses": {"300 K": [1.0, 1.0, 1.1, 1.4], "600 K": [1.2, 1.2, 1.2, 1.4], "900 K": [1.3, 1.3, 1.3, 1.4]}, "seebeck_mass_in_electron_masses": {"300 K": [1.5, 1.5, 1.7, 1.9], "600 K": [1.8, 1.8, 1.8, 1.9], "900 K": [1.9, 1.9, 1.9, 2.0]}, "highest_power_factor_over_relaxation_time_1e10_W_per_m_K2_s": {"300 K": 9.0, "600 K": 24, "900 K": 43}, "doping_at_that_power_factor_per_cm3": {"300 K": 2e+20, "600 K": 6e+20, "900 K": 1e+21}, "seebeck_coefficient_at_that_power_factor_microvolt_per_K": {"300 K": -123, "600 K": -138, "900 K": -148}, "gap_of_these_bands_eV": 5.3}, "ground_state": {"method": "r²SCAN", "program": "our DFT code", "energy_above_hull_meV_per_atom": 0, "magnetic_order_without_4f_moments": "none"}, "notes_on_the_results": {"notes": ["The bands have a gap of 5.30 eV, against a gap of 5.32 eV without spin–orbit coupling. The 4f electrons of Dy are held in the core. That leaves out their moments, which would scatter the carriers, and their levels, which may lie in the gap and trap them.", "Within 0.3 eV of their bottom, the conduction bands have minima at Γ (one valley), at Γ (one valley, 0.04 eV higher) and at Γ (one valley, 0.17 eV higher).", "The highest power factor is sought among the dopings of 10¹⁷ to 10²¹ per cm³ that give the coefficient the carriers' own sign, and leave the Fermi level within 0.5 eV of the gap. At 900 K it is still rising at one of those limits.", "The remaining notes are on the crystal's structure and ground state.", "Learned potentials relaxed some other structures of this formula and put them higher, and DFT didn't calculate them, so one may still be lower."]}, "run_times": {"this_property": ["VASP, r²SCAN single point, 2 runs (16 atoms): 1.9 min (24 k-points, light settings) and 6.2 min (96 k-points) on 4 vCPUs (AMD EPYC).", "VASP, r²SCAN single point with band energies (16 atoms, 48 k-points, bands at 101 k-points): 3.3 min on 16 vCPUs (AMD EPYC).", "VASP, r²SCAN+SOC single point with band energies, 3 runs (16 atoms, 48 k-points): from 19 min (bands at 50 k-points) to 36 min (bands at 27 k-points) on 16 vCPUs (AMD EPYC), summing to 75 min.", "BoltzTraP2, band interpolation and Boltzmann transport (16 atoms, 16 bands, 141 irreducible k-points): 7 s on 4 vCPUs (Intel Xeon).", "BoltzTraP2, band interpolation and search for valleys (16 atoms, 16 bands, 141 irreducible k-points): 3 s on 4 vCPUs (Intel Xeon).", "Together these used 21 vCPU-hours."]}}